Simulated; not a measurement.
{"formula": "V3CoNi12", "space_group": "P4/mmm", "property": "orbital make-up of the electronic states", "method": {"name": "r²SCAN, with Löwdin's projections of the states", "program": "our DFT code", "known_error": "In our tests on 61 crystals, our DFT code and VASP agreed within 0.05 eV on a centre and 1 point on a share nine times in ten, but another choice of orbitals often changes a share by 10 to 60% of itself, and typically moves a centre by 0.1 eV, or by 0.3 for an early metal's d and 0.7 for a metal's p."}, "notes": ["Our DFT code projects the states on free atoms' orbitals, made orthogonal by Löwdin's method, and our own script averages over energy, so counts and shares are approximate.", "A shell's centre is the mean energy of the middle 80% of its filled states, over all its element's atoms, and its marks are the means around their 10% and 90% points. Its count includes its share of the bonds, so a formally empty shell has one too.", "Energies are from the Fermi level, and states are counted down to −12 eV, or −17 for V 3d. A shell may have gaps between its marks, so its centre is a mean and needn't be a level. Weight in a distant band can pull a mark far out, and the centre too.", "Densities of states are of both spins, and are converged to about 5%, except beside narrow peaks and in dips. Those at the Fermi level are averaged over about 0.1 eV, so beside a steep edge they take in its tail.", "The rest of the states lies in shells that aren't named, such as most elements' outer s, or in no orbital, as between the atoms. Most metals' empty p shells aren't projected on, so their neighbours' counts and shares take in part of that weight.", "The remaining notes are on the crystal's structure and ground state.", "r²SCAN puts the magnetic metals Cr, Fe and Co too low in energy beside many of their compounds, so one that has been made can seem unstable, most of all where that element is among its competing phases.", "r²SCAN can give a metal moments that are too large, or that the real one lacks, and can choose the wrong order."], "caution": "The crystal's structure or ground state is in some doubt; see the notes after the results.", "values": {"filled_shells": {"V 3d": {"electrons_per_atom": 3.9, "centre_eV": -2.99, "lower_mark_eV": -5.1, "upper_mark_eV": -0.7}, "Co 3d": {"electrons_per_atom": 7.7, "centre_eV": -2.91, "lower_mark_eV": -4.9, "upper_mark_eV": -0.6}, "Ni 3d": {"electrons_per_atom": 8.8, "centre_eV": -2.51, "lower_mark_eV": -4.3, "upper_mark_eV": -0.9}}, "states_at_the_fermi_level_per_eV_per_atom": 0.68, "mean_states_per_eV_per_atom_in_ranges_from_the_fermi_level": {"−1.5 to 0 eV": 1.19, "−0.3 to 0 eV": 0.62, "0 to 0.3 eV": 1.14, "0 to 1.5 eV": 1.18}, "shares_at_the_fermi_level_percent": {"Ni 3d": 44, "V 3d": 40, "Co 3d": 8, "the rest": 8}, "states_at_the_fermi_level_per_eV_per_atom_of_its_element": {"V 3d": 1.46, "Co 3d": 0.84, "Ni 3d": 0.4}}, "structure": {"cell": {"a": 3.516, "c": 14.049}, "sites": [["V", "1a", 0, 0, 0], ["V", "2g", 0, 0, 0.2562], ["Co", "1b", 0, 0, 0.5], ["Ni", "1c", 0.5, 0.5, 0], ["Ni", "1d", 0.5, 0.5, 0.5], ["Ni", "2h", 0.5, 0.5, 0.2487], ["Ni", "4i", 0, 0.5, 0.1257], ["Ni", "4i", 0, 0.5, 0.3733]], "relaxed_in": "r²SCAN", "starting_structure": "a calculated one from the Alexandria database"}, "ground_state": {"method": "r²SCAN", "program": "our DFT code", "energy_above_hull_meV_per_atom": 47, "magnetic_order": "ferrimagnetic", "kind_of_order_is_decided_in_this_method": false}, "notes_on_the_results": {"notes": ["Within 1.5 eV of the Fermi level the density of states, per eV and atom and averaged over about 0.1 eV, is highest (2.09) at the lower end of that range. Within 1.5 eV of the Fermi level it is lowest (0.51) at the upper end of that range.", "The remaining notes are on the crystal's structure and ground state.", "The magnetic order is undecided, since the lowest states are too close to rank with confidence."]}, "run_times": {"this_property": ["Our DFT code, r²SCAN single point with density of states (16 atoms, 300 k-points, 1,805-point k-mesh for the density of states, spin-polarised): 2.0 min on 16 vCPUs (Intel Xeon)."]}}